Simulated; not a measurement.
{"formula": "TaZn2Ga4", "space_group": "I4/mmm", "property": "electric field gradients and quadrupole couplings", "method": {"name": "r²SCAN", "program": "dft", "known_error": "In our tests on 74 crystals, 83 quadrupole couplings of various elements lay typically 10% from the measured ones, and within 25% four times in five, though small ones can be far off."}, "notes": ["The gradients are for atoms at rest. Vzz is the tensor's principal value of largest size. A coupling is the size of eQVzz/h, for the isotope's tabulated quadrupole moment Q (Stone, IAEA, INDC(NDS)-0833, 2021).", "Spin–orbit coupling is left out, which can move the gradients at and beside Ta. In our tests it moved some heavy elements' by next to nothing, and Bi's in Bi₂Se₃ by over half."], "caution": "Some of these results are doubtful; see the notes after them.", "structure": {"cell": {"a": 5.534, "c": 7.64}, "sites": [["Ta", "2a", 0, 0, 0], ["Zn", "4c", 0, 0.5, 0], ["Ga", "8f", 0.25, 0.25, 0.25]], "relaxed_in": "r²SCAN", "starting_structure": "a calculated one from the Alexandria database"}, "values": {"sites": {"Ta": {"Vzz_1e21_V_per_m2": 1.63, "asymmetry": 0.0, "isotope": "181Ta", "quadrupole_coupling_size_MHz": 125, "highest_NQR_line_MHz": 26.8}, "Zn": {"Vzz_1e21_V_per_m2": -5.3, "asymmetry": 0.55, "isotope": "67Zn", "quadrupole_coupling_size_MHz": 15.6, "highest_NQR_line_MHz": 4.46}, "Ga": {"Vzz_1e21_V_per_m2": -9.0, "asymmetry": 0.34, "Vzz_axis": "towards a neighbouring Ta", "isotope": "69Ga", "quadrupole_coupling_size_MHz": 37.2, "highest_NQR_line_MHz": 19.0}}}, "ground_state": {"method": "r²SCAN", "program": "dft", "energy_above_hull_meV_per_atom": 26, "magnetic_order": "none"}, "notes_on_the_results": {"notes": ["By Löwdin's projections, Ga's p orbital along the axis of Vzz holds 0.91 electrons, and the two across it 0.75 each on average. These counts move charge from anions to cations, so they compare only between sites with like neighbours, and to about 0.03 electron. In our tests an imbalance of under 0.2 electron followed the gradient poorly.", "At Ta and Zn, a coarser mesh of k-points may change the gradient by up to a quarter, or by 0.04 × 10²¹ V/m² where it is small."]}, "run_times": {"this_property": ["r²SCAN single point with electric field gradients (7 atoms, 15×15×15 k-mesh): 14 s on 16 vCPUs (AMD EPYC).", "r²SCAN single point with electric field gradients (7 atoms, 1,536 k-points): 18 s on 4 vCPUs (AMD EPYC).", "r²SCAN single point (7 atoms, 9×9×9 k-mesh): 15 s on 4 vCPUs (AMD EPYC).", "Together these used 5.9 vCPU-minutes."]}}